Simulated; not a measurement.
{"formula": "SrDy2Al2O7", "space_group": "I4/mmm", "property": "electric field gradients and quadrupole couplings", "method": {"name": "r²SCAN", "program": "our DFT code", "known_error": "In our tests on 74 crystals, 83 quadrupole couplings of various elements lay typically 10% from the measured ones, and within 25% four times in five, though small ones can be far off."}, "notes": ["The gradients are for atoms at rest. Vzz is the tensor's principal value of largest size. A coupling is the size of eQVzz/h, for the isotope's tabulated quadrupole moment Q (Stone, IAEA, INDC(NDS)-0833, 2021). A site's number counts its element's sites in the structure's order.", "Any hyperfine field from the 4f moments of Dy is left out.", "The remaining notes are on the crystal's structure and ground state.", "Dy is calculated as trivalent, with its 4f electrons held in the core, so their moment and levels are left out. Its PAW file is pslibrary's, regenerated with an added f projector that was set by agreement with VASP.", "The gap in r²SCAN is usually too narrow, but the 4f levels that are left out, above all Pr's and Tb's, can really lie inside a wide gap, and make the real one narrower still."], "structure": {"cell": {"a": 3.689, "c": 19.473}, "sites": [["Sr", "2a", 0, 0, 0], ["Dy", "4e", 0, 0, 0.1816], ["Al", "4e", 0, 0, 0.4036], ["O", "2b", 0, 0, 0.5], ["O", "4e", 0, 0, 0.2952], ["O", "8g", 0, 0.5, 0.1059]], "relaxed_in": "r²SCAN", "starting_structure": "a calculated one from the Open Quantum Materials Database"}, "values": {"sites": {"Sr": {"Vzz_1e21_V_per_m2": 5.12, "asymmetry": 0.0, "isotope": "87Sr", "quadrupole_coupling_size_MHz": 37.8, "highest_NQR_line_MHz": 6.3}, "Dy": {"Vzz_1e21_V_per_m2": null}, "Al": {"Vzz_1e21_V_per_m2": 1.61, "asymmetry": 0.0, "Vzz_axis": "along c (towards a neighbouring O)", "isotope": "27Al", "quadrupole_coupling_size_MHz": 5.71, "highest_NQR_line_MHz": 1.71}, "O1": {"Vzz_1e21_V_per_m2": 4.27, "asymmetry": 0.0, "isotope": "17O", "quadrupole_coupling_size_MHz": 2.64, "highest_NQR_line_MHz": 0.792}, "O2": {"Vzz_1e21_V_per_m2": -1.63, "asymmetry": 0.0, "isotope": "17O", "quadrupole_coupling_size_MHz": 1.01, "highest_NQR_line_MHz": 0.302}, "O3": {"Vzz_1e21_V_per_m2": 2.28, "asymmetry": 0.22, "isotope": "17O", "quadrupole_coupling_size_MHz": 1.41, "highest_NQR_line_MHz": 0.42}}}, "ground_state": {"method": "r²SCAN", "program": "our DFT code", "energy_above_hull_meV_per_atom": 0, "magnetic_order_without_4f_moments": "none"}, "notes_on_the_results": {"notes": ["In 10²¹ V/m², Vzz comes out as −22.9 (asymmetry 0.00) at Dy. That isn't given as a value, since the 4f electrons are frozen as a round shell, which leaves out their own gradient.", "By Löwdin's projections, Al's p orbital along the axis of Vzz holds 0.45 electrons, and the two across it 0.46 each on average. These counts move charge from anions to cations, so they compare only between sites with like neighbours, and to about 0.03 electron. In our tests an imbalance of under 0.2 electron followed the gradient poorly."]}, "run_times": {"this_property": ["Our DFT code, r²SCAN single point with electric field gradients (12 atoms, 288 k-points): 10 s on 4 vCPUs (AMD EPYC).", "Our DFT code, r²SCAN single point (12 atoms, 288 k-points): 10 s on 4 vCPUs (AMD EPYC).", "Together these used 80 vCPU-seconds."]}}